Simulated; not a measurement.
{"formula": "C18H16Cl2N2O10", "space_group": "P-1", "property": "refractive index and optical absorption", "method": {"name": "r²SCAN+rVV10 by independent particles, moved to HSE06's gap, without excitons, local fields, phonons or spin–orbit coupling", "program": "dft", "known_error": "In our tests on three crystals of molecules or rare-gas atoms the refractive index was 6 to 9% too high, partly because their relaxed cells are denser than the measured ones."}, "notes": ["Local fields, which are strong in a molecule or a molecular ion, would lower the index most along its bonds, and can halve the birefringence, though they hardly changed a carbonate's.", "The onsets rest on HSE06's gap, which is too narrow in such crystals, and leave out excitons, which lower a real edge and so take back much of that error, or reverse it. In our two tests, that gap lay 0.3 and 0.4 eV above the measured edge of absorption."], "caution": "Some of these results are doubtful; see the notes after them.", "structure": {"cell": {"a": 6.745, "b": 8.215, "c": 9.551, "alpha": 106.21, "beta": 93.14, "gamma": 108.78}, "sites": [["C", "2i", 0.0281, 0.1748, 0.4978], ["C", "2i", 0.0507, 0.0304, 0.3681], ["C", "2i", 0.2065, 0.4728, 0.9262], ["C", "2i", 0.254, 0.4347, 0.0538], ["C", "2i", 0.2529, 0.6527, 0.9352], ["C", "2i", 0.3394, 0.7942, 0.0655], ["C", "2i", 0.3453, 0.5737, 0.188], ["C", "2i", 0.3848, 0.7528, 0.1915], ["C", "2i", 0.4097, 0.5404, 0.3256], ["H", "2i", -0.001, 0.9525, 0.7357], ["H", "2i", 0.1343, 0.3093, 0.5033], ["H", "2i", 0.135, 0.826, 0.5119], ["H", "2i", 0.1371, 0.3648, 0.8223], ["H", "2i", 0.2168, 0.0375, 0.3746], ["H", "2i", 0.3723, 0.9327, 0.0682], ["H", "2i", 0.4617, 0.6355, 0.5349], ["H", "2i", 0.4571, 0.8602, 0.2946], ["O", "2i", 0.0822, 0.145, 0.6331], ["O", "2i", 0.0772, 0.5732, 0.6983], ["O", "2i", 0.2957, 0.8486, 0.798], ["O", "2i", 0.4126, 0.6655, 0.4466], ["O", "2i", 0.4608, 0.409, 0.3238], ["N", "2i", 0.2052, 0.6942, 0.8004], ["Cl", "2i", 0.1833, 0.2078, 0.0396]], "relaxed_in": "r²SCAN+rVV10", "starting_structure": "a measured one from the Crystallography Open Database"}, "values": {"refractive_index_at_long_wavelengths": 1.75, "electronic_permittivity": 3.07, "refractive_index_at_589_nm": 1.8, "refractive_index_at_589_nm_by_polarisation": {"at 17° from a": 1.54, "at 42° from c": 1.88, "at 19° from b": 1.95}, "birefringence_at_long_wavelengths": 0.372, "birefringence_at_589_nm": 0.419, "abbe_number": 19, "onset_of_direct_absorption_at_1_per_μm_eV": 2.93, "onset_above_band_gap_eV": 0.11, "onset_of_direct_absorption_at_10_per_μm_eV": 3.98, "direct_absorption_at_589_nm_per_μm": 0, "efficiency_of_an_ideal_solar_cell_0.5_μm_thick_by_direct_absorption_percent": 2.4}, "ground_state": {"method": "r²SCAN+rVV10", "program": "dft", "energy_above_hull_meV_per_atom": 385, "magnetic_order": "none"}, "notes_on_the_results": {"notes": ["Every transition is moved up by 1.18 eV, which makes the least direct gap 2.83 eV, as in HSE06. That is also its band gap, to within 0.02 eV.", "The transition across r²SCAN+rVV10's least direct gap, at Γ, is weak: its Kane energy 2|p|²/m is 0.01 eV, as a mean over polarisations. The first transition at that point whose mean Kane energy is 1 eV or more lies 3.03 eV higher.", "Some polarisation reaches 1 per μm at 2.84 eV, but from 3.05 to 3.68 eV none does, and only at 3.99 eV do they all. The first polarisation lies at 48° from c and the last at 17° from a, 42° apart. In between, the strongest absorption falls back to 0.00 per μm, at 3.43 eV.", "Up to 10 eV, the mean ε₂, smoothed by 0.1 eV, has 6 peaks, of which the lowest in energy and the most prominent are 0.84 at 4.0 eV, 2.4 at 4.6 eV, 3.3 at 5.9 eV and 1.6 at 7.3 eV.", "Sunlight (AM1.5G) offers 3.0 mA/cm² above the band gap of 2.81 eV, of which a film 500 nm thick on a mirror, with no reflection at its front, absorbs 1.0. With only the radiative loss of a perfect absorber with that gap, a film's efficiency would be 2.4%.", "A weaker band lies below the main absorption, and the onset at 1 per μm may be either's.", "The remaining notes are on the crystal's structure and ground state.", "Its volume ends 6% smaller than in the measured structure from which it began. The calculation leaves out thermal and zero-point expansion.", "In our tests on crystals of molecules, so narrow a gap in r²SCAN+rVV10 was typically 25 to 40% narrower than HSE06's, which may itself be too narrow."]}, "run_times": {"this_property": ["HSE06 single point with band energies (48 atoms, 24 k-points, bands at 4 k-points): 17 s on 32 vCPUs (AMD EPYC).", "r²SCAN+rVV10 single point with independent-particle optics (48 atoms, 48 k-points, 24-point k-mesh for the optics, 202 bands, k·p interpolation between the k-points): 50 s on 16 vCPUs (AMD EPYC).", "r²SCAN+rVV10 single point with independent-particle optics (48 atoms, 48 k-points, 1 k-point for the optics, 63 empty bands): 31 s on 16 vCPUs (AMD EPYC).", "Together these used 31 vCPU-minutes."]}}